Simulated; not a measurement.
{"formula": "Tl2AgU2Se6", "space_group": "C2/m", "property": "electric field gradients and quadrupole couplings", "method": {"name": "r²SCAN+rVV10", "program": "dft", "known_error": "These runs use the DFT code's usual PAW data, as the ground state did."}, "notes": ["The gradients are for atoms at rest. Vzz is the tensor's principal value of largest size. A site's number counts its element's sites in the structure's order.", "Spin–orbit coupling is left out, which can move the gradients at and beside Tl and U. In our tests it moved some heavy elements' by next to nothing, and Bi's in Bi₂Se₃ by over half.", "We haven't compared a gradient at Tl with measurement, so the known error doesn't cover it.", "The gradients are those of the magnetic state, whose order, uneven filling of the orbitals or slight distortion can give a site a gradient or an asymmetry that the structure's symmetry forbids. Where it makes a site's atoms differ, the largest is given.", "The remaining notes are on the crystal's structure and ground state.", "A partly filled 5f shell has several states in r²SCAN, and a calculation can end in one that is up to 0.1 eV per atom above the lowest, with another gap and another ranking of the magnetic orders.", "The ground state's moments on uranium are the spins alone, without the orbital moments that spin–orbit coupling brings. The real moments on uranium, and their order, may be quite different, or they may vanish.", "r²SCAN+rVV10 can give a metal moments that are too large, or that the real one lacks, and can choose the wrong order."], "caution": "Some of these results are doubtful; see the notes after them.", "structure": {"cell": {"a": 7.053, "b": 12.224, "c": 7.984, "beta": 105.9}, "sites": [["Tl", "4g", 0, 0.1587, 0], ["Ag", "2c", 0, 0, 0.5], ["U", "4h", 0, 0.3328, 0.5], ["Se", "4i", 0.2831, 0, 0.298], ["Se", "8j", 0.2408, 0.1771, 0.7097]], "relaxed_in": "r²SCAN+rVV10", "starting_structure": "a calculated one from the Alexandria database"}, "values": {"sites": {"Tl": {"Vzz_1e21_V_per_m2": -6.42, "asymmetry": 0.12}, "Ag": {"Vzz_1e21_V_per_m2": -2.53, "asymmetry": 0.79, "Vzz_axis": "at 13° to its shortest bond (to Se)"}, "U": {"Vzz_1e21_V_per_m2": null}, "Se1": {"Vzz_1e21_V_per_m2": -4.31, "asymmetry": 0.49}, "Se2": {"Vzz_1e21_V_per_m2": 7.11, "asymmetry": 0.77}}}, "ground_state": {"method": "r²SCAN+rVV10", "program": "dft", "energy_above_hull_meV_per_atom": 49, "magnetic_order": "antiferromagnetic"}, "notes_on_the_results": {"notes": ["In 10²¹ V/m², Vzz comes out as −6.18 (asymmetry 0.15) at U. That isn't given as a value, since the f shell may be partly filled, and this calculation can't be relied on for which of its orbitals are filled.", "By Löwdin's projections in the DFT code, Ag's d orbitals hold 9.90 electrons, and dxy + dx²−y² − (dxz + dyz)/2 − dz² is 0.00, with z along the axis of Vzz. These counts move charge from anions to cations, so they compare only between sites with like neighbours, and to about 0.03 electron. A positive imbalance makes Vzz more positive, but uneven p orbitals, which aren't counted, often outweigh it.", "At Tl, Se1 and Se2, a coarser mesh of k-points may change the gradient by up to a quarter, or by 0.04 × 10²¹ V/m² where it is small.", "The remaining notes are on the crystal's structure and ground state.", "The ground state's Fermi level lies about 0.3 eV above a gap of about 0.4 eV, with 2 electrons between them for every 22 atoms. r²SCAN puts the filled 5f levels of uranium too high and the empty ones too low, which can close a gap."]}, "run_times": {"this_property": ["r²SCAN+rVV10 single point with electric field gradients (22 atoms, 320 k-points, spin-polarised): 5.6 min on 16 vCPUs (Intel Xeon).", "r²SCAN+rVV10 single point with electric field gradients on a coarser k-mesh as a check (22 atoms, 147 k-points, spin-polarised): 6.0 min on 16 vCPUs (Intel Xeon).", "r²SCAN+rVV10 single point (22 atoms, 147 k-points, spin-polarised): 5.4 min on 16 vCPUs (Intel Xeon).", "Together these used 4.6 vCPU-hours."]}}